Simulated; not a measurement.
{"series": "Ions by the loss of SMe from As(SMe)X2, in the gas", "what_changes": "the ligand X", "about": "These values are gathered from the members' own records, and the series may have further members that aren't given here. A pair of members is compared in the methods that have both. The methods disagree on it if two put it in opposite orders, each by more than any stated margin, and it's otherwise too close to tell if one is within that margin. Signs are counted likewise. A percentage is null where the mean size is within the margin. Agreement between methods doesn't show that they're right.", "quantities": [{"quantity": "the threshold at 0 K of dissociative attachment, with the electron on what is lost, in eV", "methods_and_checks": ["A threshold is the least energy that an electron has to bring for the parts at rest, with no barrier or resonance calculated, and a negative one means that the step gives out energy. Single points in PySCF, in a triple-zeta basis with diffuse functions (quadruple zeta for CCSD(T)), on ωB97X-D3(BJ) structures, with a shared spin–orbit shift and, unless the value is vertical, zero-point energy. A member may never have been made. Each ion has the lowest form that any start reached. Other isomers weren't searched for, and may lie lower. Thresholds of attachment aren't checked against measurements."], "members": [{"member": "e⁻ + AsH2(SMe) → AsH2 + SMe⁻ (X = H)", "ωB97M-V": 0.63, "PBE0-D3(BJ)": 0.75, "r²SCAN-D4": 0.67, "B2GP-PLYP-D3(BJ)": 0.69, "CCSD(T)": 0.61}, {"member": "e⁻ + AsMe2(SMe) → AsMe2 + SMe⁻ (X = Me)", "ωB97M-V": 0.79, "PBE0-D3(BJ)": 0.9, "r²SCAN-D4": 0.82, "B2GP-PLYP-D3(BJ)": 0.86, "CCSD(T)": 0.81}, {"member": "e⁻ + AsCl2(SMe) → AsCl2 + SMe⁻ (X = Cl)", "ωB97M-V": 0.66, "PBE0-D3(BJ)": 0.78, "r²SCAN-D4": 0.72, "B2GP-PLYP-D3(BJ)": 0.76, "CCSD(T)": 0.69}], "agreement": {"margin": 0.05, "all methods": {"on_each_member's_sign": {"agree": 3, "disagree": 0}, "on_each_pair's_order": {"agree": 2, "disagree": 0, "too_close_to_tell": 1}}, "PBE0-D3(BJ) against ωB97M-V": {"on_each_member's_sign": {"agree": 3, "disagree": 0}, "on_each_pair's_order": {"agree": 2, "disagree": 0, "too_close_to_tell": 1}, "mean_difference": 0.117, "mean_absolute_difference_as_percent_of_the_mean_size": 16.8, "mean_absolute_difference_in_changes_between_members_as_percent_of_their_mean_size": 6.3}, "r²SCAN-D4 against ωB97M-V": {"on_each_member's_sign": {"agree": 3, "disagree": 0}, "on_each_pair's_order": {"agree": 2, "disagree": 0, "too_close_to_tell": 1}, "mean_difference": 0.0433, "mean_absolute_difference_as_percent_of_the_mean_size": 6.2, "mean_absolute_difference_in_changes_between_members_as_percent_of_their_mean_size": 18.8}, "B2GP-PLYP-D3(BJ) against ωB97M-V": {"on_each_member's_sign": {"agree": 3, "disagree": 0}, "on_each_pair's_order": {"agree": 2, "disagree": 0, "too_close_to_tell": 1}, "mean_difference": 0.0767, "mean_absolute_difference_as_percent_of_the_mean_size": 11.1, "mean_absolute_difference_in_changes_between_members_as_percent_of_their_mean_size": 25.0}, "CCSD(T) against ωB97M-V": {"on_each_member's_sign": {"agree": 3, "disagree": 0}, "on_each_pair's_order": {"agree": 2, "disagree": 0, "too_close_to_tell": 1}, "mean_difference": 0.01, "mean_absolute_difference_as_percent_of_the_mean_size": 3.4, "mean_absolute_difference_in_changes_between_members_as_percent_of_their_mean_size": 31.2}}}, {"quantity": "the threshold at 0 K of dissociative ionisation, in eV", "methods_and_checks": ["A threshold is the least energy that an electron has to bring for the parts at rest, with no barrier or resonance calculated, and a negative one means that the step gives out energy. Single points in PySCF, in a triple-zeta basis with diffuse functions (quadruple zeta for CCSD(T)), on ωB97X-D3(BJ) structures, with a shared spin–orbit shift and, unless the value is vertical, zero-point energy. A member may never have been made. Each ion has the lowest form that any start reached. Other isomers weren't searched for, and may lie lower. The check that follows covers only the members that are marked as within it. On 16 measured thresholds of dissociative ionisation (of halomethanes, three hydrides and three carbonyls), ωB97M-V is off by a mean of 0.25 eV (2.1%), which passes the limit of 3% that was set beforehand, as do its trends."], "members": [{"member": "e⁻ + AsH2(SMe) → AsH2⁺ + SMe + 2 e⁻ (X = H)", "ωB97M-V": 11.73, "PBE0-D3(BJ)": 11.94, "r²SCAN-D4": 12.03, "B2GP-PLYP-D3(BJ)": 11.76, "CCSD(T)": 11.76}, {"member": "e⁻ + AsMe2(SMe) → AsMe2⁺ + SMe + 2 e⁻ (X = Me)", "ωB97M-V": 10.35, "PBE0-D3(BJ)": 10.45, "r²SCAN-D4": 10.47, "B2GP-PLYP-D3(BJ)": 10.42, "CCSD(T)": 10.47}, {"member": "e⁻ + AsCl2(SMe) → AsCl2⁺ + SMe + 2 e⁻ (X = Cl)", "ωB97M-V": 11.06, "PBE0-D3(BJ)": 11.14, "r²SCAN-D4": 11.08, "B2GP-PLYP-D3(BJ)": 11.08, "CCSD(T)": 11.1}], "agreement": {"margin": 0.05, "all methods": {"on_each_member's_sign": {"agree": 3, "disagree": 0}, "on_each_pair's_order": {"agree": 3, "disagree": 0}}, "PBE0-D3(BJ) against ωB97M-V": {"on_each_member's_sign": {"agree": 3, "disagree": 0}, "on_each_pair's_order": {"agree": 3, "disagree": 0}, "mean_difference": 0.13, "mean_absolute_difference_as_percent_of_the_mean_size": 1.2, "mean_absolute_difference_in_changes_between_members_as_percent_of_their_mean_size": 9.4}, "r²SCAN-D4 against ωB97M-V": {"on_each_member's_sign": {"agree": 3, "disagree": 0}, "on_each_pair's_order": {"agree": 3, "disagree": 0}, "mean_difference": 0.147, "mean_absolute_difference_as_percent_of_the_mean_size": 1.3, "mean_absolute_difference_in_changes_between_members_as_percent_of_their_mean_size": 20.3}, "B2GP-PLYP-D3(BJ) against ωB97M-V": {"on_each_member's_sign": {"agree": 3, "disagree": 0}, "on_each_pair's_order": {"agree": 3, "disagree": 0}, "mean_difference": 0.04, "mean_absolute_difference_as_percent_of_the_mean_size": 0.4, "mean_absolute_difference_in_changes_between_members_as_percent_of_their_mean_size": 3.6}, "CCSD(T) against ωB97M-V": {"on_each_member's_sign": {"agree": 3, "disagree": 0}, "on_each_pair's_order": {"agree": 3, "disagree": 0}, "mean_difference": 0.0633, "mean_absolute_difference_as_percent_of_the_mean_size": 0.6, "mean_absolute_difference_in_changes_between_members_as_percent_of_their_mean_size": 6.5}}}, {"quantity": "the threshold at 0 K of dissociative attachment, with the electron on what remains, in eV", "methods_and_checks": ["A threshold is the least energy that an electron has to bring for the parts at rest, with no barrier or resonance calculated, and a negative one means that the step gives out energy. Single points in PySCF, in a triple-zeta basis with diffuse functions (quadruple zeta for CCSD(T)), on ωB97X-D3(BJ) structures, with a shared spin–orbit shift and, unless the value is vertical, zero-point energy. A member may never have been made. Each ion has the lowest form that any start reached. Other isomers weren't searched for, and may lie lower. Thresholds of attachment aren't checked against measurements."], "members": [{"member": "e⁻ + AsH2(SMe) → AsH2⁻ + SMe (X = H)", "ωB97M-V": 1.24, "PBE0-D3(BJ)": 1.28, "r²SCAN-D4": 1.2, "B2GP-PLYP-D3(BJ)": 1.28, "CCSD(T)": 1.19}, {"member": "e⁻ + AsMe2(SMe) → AsMe2⁻ + SMe (X = Me)", "ωB97M-V": 1.94, "PBE0-D3(BJ)": 2.02, "r²SCAN-D4": 1.95, "B2GP-PLYP-D3(BJ)": 1.99, "CCSD(T)": 1.91}, {"member": "e⁻ + AsCl2(SMe) → AsCl2⁻ + SMe (X = Cl)", "note": "The methods disagree on the spin of AsCl2⁻: the triplet is lower in r²SCAN-D4, by up to 0.04 eV. The relaxed AsCl2⁻ is taken as the singlet in every method.", "ωB97M-V": 0.69, "PBE0-D3(BJ)": 0.82, "r²SCAN-D4": 0.81, "B2GP-PLYP-D3(BJ)": 0.78, "CCSD(T)": 0.7}], "agreement": {"margin": 0.05, "all methods": {"on_each_member's_sign": {"agree": 3, "disagree": 0}, "on_each_pair's_order": {"agree": 3, "disagree": 0}}, "PBE0-D3(BJ) against ωB97M-V": {"on_each_member's_sign": {"agree": 3, "disagree": 0}, "on_each_pair's_order": {"agree": 3, "disagree": 0}, "mean_difference": 0.0833, "mean_absolute_difference_as_percent_of_the_mean_size": 6.5, "mean_absolute_difference_in_changes_between_members_as_percent_of_their_mean_size": 7.2}, "r²SCAN-D4 against ωB97M-V": {"on_each_member's_sign": {"agree": 3, "disagree": 0}, "on_each_pair's_order": {"agree": 3, "disagree": 0}, "mean_difference": 0.03, "mean_absolute_difference_as_percent_of_the_mean_size": 4.4, "mean_absolute_difference_in_changes_between_members_as_percent_of_their_mean_size": 12.8}, "B2GP-PLYP-D3(BJ) against ωB97M-V": {"on_each_member's_sign": {"agree": 3, "disagree": 0}, "on_each_pair's_order": {"agree": 3, "disagree": 0}, "mean_difference": 0.06, "mean_absolute_difference_as_percent_of_the_mean_size": 4.7, "mean_absolute_difference_in_changes_between_members_as_percent_of_their_mean_size": 4.0}, "CCSD(T) against ωB97M-V": {"on_each_member's_sign": {"agree": 3, "disagree": 0}, "on_each_pair's_order": {"agree": 3, "disagree": 0}, "mean_difference": -0.0233, "mean_absolute_difference_as_percent_of_the_mean_size": 2.3, "mean_absolute_difference_in_changes_between_members_as_percent_of_their_mean_size": 4.8}}}]}